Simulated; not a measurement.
{"material": "amorphous SiO₂/largely crystalline HfO₂ with an oxide layer of 50% Ba and 50% Bi", "family": "dipole layers between amorphous silica and largely crystalline hafnia", "design": {"dopant": "Ba", "codopant": "Bi", "share": 50}, "added_cations_1e14_per_cm2": {"Ba": 3.63, "Bi": 3.63}, "method": "Learned potentials made this structure. NEP89 quenched the two films, and PET-MAD relaxed them, and then, with every mass set to 25 u, melted the middle of the stack at 5000 K, held it at 3200 K for 4.5 ps, cooled it to 1400 K in 9 ps and then to 100 K, and relaxed it. r²SCAN at 500 eV (PAW, Γ point, dipole correction) then relaxed it for up to 12 steps, towards 0.12 eV/Å. Atoms tagged 0 stayed where the potentials put them, and those tagged 2 moved as one body. The undoped stacks' and crystalline oxides' values were calculated beforehand in the DFT code, with the same PAW files. A threshold shift is the vacuum step of a blank, which is the same stack with a layer of HfO₂, less this stack's.", "check_against_measurements": "This method missed its check: for six elements, differences between mean shifts were 0.32 V off, where 0.25 was allowed and predicting no change gives 0.44. That supports a large change's direction, and not its size. The other quantities are unchecked. No measured shift was compared for Ba. No measured shift was compared for Bi.", "limits": "There is no silicon channel, gate metal or fixed charge, and the layer was put at the interface by hand. The potentials have no explicit long-range electrostatics. PET-MAD's energies favour large dipoles more than r²SCAN's do, so it probably exaggerates differences between layers. The slab's free faces can set its gap. The melt's height is fixed by an assumed volume for each oxide, which the added thickness mostly repeats.", "note": "This is one small glass. Its step scatters from glass to glass by 0.6 to 1.2 V, depending on the layer, so only the mean of many is a prediction. A state's shares are as the DFT code divides it among the atoms, and another division would give other shares.", "zero_of_the_shifts": "The blank only adds HfO₂ to HfO₂, which should shift nothing, yet its vacuum step lies 0.26 ± 0.05 V from that of the stack with no layer, for an unknown cause. So the zero of these shifts is unsure by about that much, and those from the blank were mostly more negative than the measured ones.", "threshold_shift_of_all_cells_V": {"mean": -1.156, "standard_error": 0.077, "cells": 127, "mean_from_the_stack_with_no_layer": -0.893}, "r2SCAN": {"vacuum_step_hafnia_less_silica_eV": -0.266, "slab_gap_eV": 3.198, "highest_filled_state_shares": {"Si": 0.01, "O": 0.8, "Hf": 0.02, "Ba": 0.01, "Bi": 0.16}, "lowest_empty_state_shares": {"Si": 0.01, "O": 0.42, "Hf": 0.05, "Ba": 0.03, "Bi": 0.49}, "threshold_shift_V": -1.262, "largest_force_left_eV_per_angstrom": 0.097, "dopants": {"Ba": {"effective_coordination_number": 5.16, "oxygen_bond_angstrom": 2.702, "share_of_its_oxygens_on_Si": 0.57, "share_of_its_oxygens_on_Hf": 0.43}, "Bi": {"effective_coordination_number": 3.59, "oxygen_bond_angstrom": 2.173, "share_of_its_oxygens_on_Si": 0.46, "share_of_its_oxygens_on_Hf": 0.46}}, "Si_O_Si_bridges": 43, "oxygens_on_one_Si": 10, "O_O_bonds": 0}, "structure_from_the_learned_potentials": {"cell_angstrom": [10.5, 10.5, 30.0], "elements": "Si O O O O O O O O O Si O Si O O Si Si Si O O O O Si O O O O O Si O O Si O O O Si Si O O O O O O O O Si O Si O O Si Si Si O Si Si Si Si O O Si O O Si O O O Si O O Si O O O Hf Hf Hf O O Hf Hf O O O O Hf O O O Hf O O Hf O O O Hf O O Hf Hf Hf O Hf O O O O Hf O Hf O O O Hf Hf O O O O Hf O Hf O Hf O O O O Hf O O O O O O O Hf O O O O Hf Hf Ba Bi O O Bi O O O O O Bi Ba Ba Bi Ba O O O", "tags": "101111111000101100001001001001001111110001001000101111111000110011000111211211111111222211121212121221211221222221112122212122121222112111211222111111111111111111", "positions_angstrom": [[6.54, 4.196, 11.569], [1.604, 3.578, 8.763], [9.095, 1.45, 9.879], [10.037, 3.803, 10.36], [7.571, 5.351, 12.094], [8.02, 9.616, 9.886], [9.142, 2.481, 12.435], [5.418, 4.793, 10.606], [5.533, 9.767, 10.909], [5.848, 6.997, 9.125], [1.526, 3.075, 7.23], [8.261, 9.441, 5.498], [8.94, 2.726, 10.863], [1.726, 1.472, 7.164], [9.684, 6.896, 12.057], [0.309, 8.05, 11.897], [8.939, 3.014, 6.144], [4.393, 4.19, 7.172], [9.164, 0.213, 7.621], [5.529, 4.785, 6.113], [3.802, 1.172, 10.356], [5.599, 0.946, 6.327], [9.341, 0.075, 6.004], [10.256, 9.244, 12.861], [7.541, 5.536, 7.683], [2.897, 3.779, 6.566], [2.593, 0.7, 12.635], [0.413, 10.182, 5.742], [8.28, 0.438, 8.942], [1.778, 7.498, 12.34], [4.138, 5.215, 8.404], [7.196, 8.347, 6.13], [1.554, 5.343, 10.81], [7.144, 7.844, 11.682], [1.256, 0.51, 10.192], [8.827, 9.619, 13.634], [1.525, 9.508, 9.614], [5.064, 2.041, 17.165], [1.435, 9.415, 7.982], [3.192, 10.084, 6.094], [8.231, 4.339, 5.441], [7.418, 3.228, 10.605], [5.116, 2.912, 7.867], [6.744, 0.899, 8.657], [8.41, 6.609, 9.828], [7.1, 5.345, 6.123], [7.702, 2.66, 7.168], [7.386, 6.855, 8.626], [3.042, 9.195, 10.173], [7.171, 6.848, 5.443], [1.138, 3.892, 10.275], [4.751, 5.938, 9.707], [2.347, 1.253, 11.152], [1.204, 0.81, 19.027], [4.308, 10.198, 9.902], [8.226, 6.649, 11.432], [7.101, 9.379, 11.184], [1.708, 10.411, 6.726], [7.702, 8.119, 7.66], [9.097, 1.572, 5.353], [4.527, 0.674, 16.365], [1.997, 8.504, 15.5], [4.488, 10.1, 8.323], [6.295, 1.896, 7.465], [0.473, 8.519, 10.34], [9.114, 0.463, 14.498], [5.653, 8.899, 6.148], [4.717, 10.113, 6.714], [10.487, 3.394, 6.655], [1.91, 2.823, 11.266], [2.594, 6.138, 11.789], [3.723, 6.681, 10.709], [4.714, 5.986, 24.647], [9.318, 4.188, 18.935], [5.251, 6.124, 19.144], [6.153, 9.489, 23.12], [10.471, 2.505, 19.446], [0.272, 6.152, 17.189], [6.617, 7.915, 18.992], [7.843, 0.736, 20.567], [2.635, 7.761, 20.529], [3.965, 0.697, 19.073], [4.042, 7.73, 18.862], [8.924, 5.92, 20.706], [2.272, 5.988, 24.596], [0.902, 2.488, 23.115], [9.964, 9.488, 24.647], [5.038, 0.739, 22.829], [6.435, 5.876, 20.785], [5.134, 2.377, 19.315], [8.98, 9.521, 20.68], [10.287, 7.738, 22.832], [5.18, 9.501, 19.244], [5.039, 7.737, 22.834], [4.23, 4.282, 18.981], [10.288, 4.239, 22.831], [10.447, 9.561, 19.196], [2.272, 2.488, 24.588], [9.368, 7.7, 19.008], [8.818, 4.237, 24.224], [6.155, 2.488, 23.125], [7.823, 4.169, 20.421], [9.964, 5.988, 24.647], [7.907, 7.755, 20.516], [6.442, 9.496, 21.006], [5.038, 4.237, 22.833], [2.314, 0.736, 22.633], [3.675, 2.499, 20.771], [0.903, 5.989, 23.121], [2.272, 9.492, 24.594], [3.566, 4.236, 24.221], [7.523, 2.491, 24.603], [7.566, 4.234, 22.64], [3.738, 9.439, 20.769], [2.709, 4.282, 20.517], [10.448, 5.878, 19.273], [7.566, 0.743, 22.64], [8.98, 2.51, 20.845], [7.565, 7.738, 22.639], [4.713, 9.487, 24.644], [3.566, 0.736, 24.219], [6.417, 2.516, 20.97], [6.152, 5.987, 23.123], [9.216, 0.859, 18.948], [3.567, 7.736, 24.222], [7.523, 9.491, 24.594], [2.912, 0.769, 16.14], [2.316, 4.24, 22.634], [1.184, 9.462, 20.927], [8.817, 7.737, 24.223], [9.966, 2.486, 24.644], [10.287, 0.737, 22.829], [7.898, 2.966, 15.757], [3.162, 5.355, 13.03], [4.713, 2.485, 24.647], [5.137, 9.851, 17.111], [3.721, 6.045, 20.717], [2.569, 0.709, 20.532], [7.523, 5.989, 24.596], [6.741, 3.632, 18.645], [1.322, 4.17, 19.074], [2.315, 7.738, 22.638], [0.903, 9.488, 23.119], [8.818, 0.737, 24.223], [3.545, 2.981, 13.706], [2.153, 7.005, 16.987], [7.711, 10.166, 12.474], [5.186, 0.75, 14.862], [7.563, 2.003, 13.793], [8.218, 8.501, 14.569], [1.452, 7.91, 18.835], [5.929, 3.456, 12.849], [1.179, 6.068, 20.915], [6.116, 5.935, 17.306], [6.136, 3.922, 16.54], [8.421, 7.066, 16.561], [7.776, 0.387, 16.817], [0.997, 10.354, 15.639], [3.937, 9.237, 13.583], [6.511, 0.682, 19.082], [10.254, 9.584, 17.136], [1.175, 2.458, 21.034]]}, "structure_after_r2SCAN": {"cell_angstrom": [10.5, 10.5, 30.0], "elements": "Si O O O O O O O O O Si O Si O O Si Si Si O O O O Si O O O O O Si O O Si O O O Si Si O O O O O O O O Si O Si O O Si Si Si O Si Si Si Si O O Si O O Si O O O Si O O Si O O O Hf Hf Hf O O Hf Hf O O O O Hf O O O Hf O O Hf O O O Hf O O Hf Hf Hf O Hf O O O O Hf O Hf O O O Hf Hf O O O O Hf O Hf O Hf O O O O Hf O O O O O O O Hf O O O O Hf Hf Ba Bi O O Bi O O O O O Bi Ba Ba Bi Ba O O O", "tags": "101111111000101100001001001001001111110001001000101111111000110011000111211211111111222211121212121221211221222221112122212122121222112111211222111111111111111111", "positions_angstrom": [[6.542, 4.196, 11.581], [1.604, 3.578, 8.763], [9.093, 1.441, 9.885], [10.033, 3.81, 10.312], [7.58, 5.351, 12.103], [8.021, 9.593, 9.844], [9.229, 2.52, 12.428], [5.449, 4.79, 10.582], [5.547, 9.765, 10.894], [5.848, 6.997, 9.125], [1.526, 3.075, 7.23], [8.261, 9.441, 5.498], [8.966, 2.726, 10.864], [1.726, 1.472, 7.164], [9.7, 6.884, 12.022], [0.333, 8.028, 11.869], [8.939, 3.014, 6.144], [4.393, 4.19, 7.172], [9.164, 0.213, 7.621], [5.529, 4.785, 6.113], [3.806, 1.172, 10.348], [5.599, 0.946, 6.327], [9.341, 0.075, 6.004], [10.308, 9.242, 12.814], [7.541, 5.536, 7.683], [2.897, 3.779, 6.566], [2.609, 0.698, 12.626], [0.413, 10.182, 5.742], [8.28, 0.438, 8.942], [1.794, 7.478, 12.32], [4.138, 5.215, 8.404], [7.196, 8.347, 6.13], [1.558, 5.336, 10.805], [7.146, 7.835, 11.651], [1.267, 0.502, 10.185], [8.876, 9.63, 13.567], [1.534, 9.501, 9.611], [5.21, 2.004, 17.027], [1.435, 9.415, 7.982], [3.192, 10.084, 6.094], [8.231, 4.339, 5.441], [7.427, 3.204, 10.648], [5.116, 2.912, 7.867], [6.744, 0.899, 8.657], [8.414, 6.59, 9.817], [7.1, 5.345, 6.123], [7.702, 2.66, 7.168], [7.386, 6.855, 8.626], [3.051, 9.191, 10.174], [7.171, 6.848, 5.443], [1.136, 3.888, 10.272], [4.761, 5.933, 9.703], [2.353, 1.252, 11.15], [1.353, 0.79, 18.861], [4.312, 10.197, 9.904], [8.233, 6.64, 11.422], [7.116, 9.368, 11.154], [1.708, 10.411, 6.726], [7.702, 8.119, 7.66], [9.097, 1.572, 5.353], [4.686, 0.65, 16.216], [2.06, 8.552, 15.343], [4.488, 10.1, 8.323], [6.295, 1.896, 7.465], [0.489, 8.493, 10.312], [9.169, 0.468, 14.425], [5.653, 8.899, 6.148], [4.717, 10.113, 6.714], [10.487, 3.394, 6.655], [1.901, 2.817, 11.255], [2.608, 6.122, 11.775], [3.726, 6.671, 10.691], [4.874, 5.964, 24.495], [9.45, 4.16, 18.78], [5.391, 6.116, 19.003], [6.313, 9.467, 22.969], [10.617, 2.485, 19.306], [0.384, 6.133, 17.04], [6.768, 7.888, 18.84], [7.993, 0.723, 20.426], [2.786, 7.743, 20.379], [4.106, 0.676, 18.925], [4.18, 7.712, 18.706], [9.078, 5.888, 20.561], [2.433, 5.966, 24.444], [1.063, 2.466, 22.964], [10.125, 9.465, 24.495], [5.198, 0.716, 22.678], [6.589, 5.858, 20.632], [5.276, 2.362, 19.173], [9.128, 9.506, 20.537], [10.447, 7.716, 22.681], [5.32, 9.481, 19.108], [5.2, 7.715, 22.682], [4.357, 4.271, 18.816], [10.449, 4.216, 22.679], [10.585, 9.539, 19.063], [2.433, 2.466, 24.437], [9.517, 7.679, 18.888], [8.979, 4.214, 24.072], [6.316, 2.465, 22.974], [7.968, 4.149, 20.274], [10.125, 5.965, 24.495], [8.054, 7.736, 20.375], [6.597, 9.466, 20.851], [5.199, 4.214, 22.681], [2.474, 0.713, 22.482], [3.824, 2.487, 20.617], [1.064, 5.966, 22.969], [2.433, 9.469, 24.442], [3.727, 4.213, 24.07], [7.684, 2.468, 24.451], [7.727, 4.211, 22.488], [3.888, 9.419, 20.624], [2.858, 4.269, 20.362], [10.586, 5.842, 19.131], [7.726, 0.721, 22.488], [9.133, 2.498, 20.704], [7.726, 7.715, 22.487], [4.874, 9.465, 24.493], [3.727, 0.714, 24.067], [6.57, 2.503, 20.814], [6.313, 5.964, 22.971], [9.358, 0.845, 18.814], [3.728, 7.714, 24.071], [7.683, 9.469, 24.442], [3.083, 0.743, 15.926], [2.477, 4.217, 22.483], [1.335, 9.443, 20.772], [8.978, 7.715, 24.071], [10.127, 2.464, 24.492], [10.447, 0.715, 22.677], [7.949, 2.997, 15.6], [3.202, 5.351, 13.008], [4.874, 2.463, 24.496], [5.285, 9.827, 16.963], [3.882, 6.033, 20.57], [2.712, 0.693, 20.378], [7.684, 5.966, 24.444], [6.86, 3.636, 18.481], [1.467, 4.151, 18.919], [2.476, 7.715, 22.487], [1.064, 9.466, 22.967], [8.979, 0.715, 24.072], [3.523, 2.962, 13.747], [2.235, 7.026, 16.813], [7.77, 10.166, 12.404], [5.362, 0.736, 14.721], [7.579, 1.998, 13.706], [8.257, 8.495, 14.467], [1.596, 7.902, 18.675], [5.912, 3.481, 12.86], [1.338, 6.05, 20.751], [6.235, 5.929, 17.151], [6.195, 3.936, 16.394], [8.505, 7.097, 16.483], [7.896, 0.418, 16.726], [1.085, 10.404, 15.53], [4.0, 9.233, 13.538], [6.647, 0.665, 18.954], [10.363, 9.551, 16.998], [1.332, 2.436, 20.876]]}, "run_times": ["melt and quench of 2 cells with the learned potential PET-MAD, 64 runs (162 atoms): 2,281 to 5,493 s each on 4 vCPUs (AMD EPYC, Intel Xeon).", "r²SCAN relaxation, 128 runs (162 atoms): 98 to 1,058 s each on 16 vCPUs (AMD EPYC, Intel Xeon).", "HSE06 single point, 4 runs (162 atoms): 398 to 1,083 s each on 16 vCPUs (AMD EPYC, Intel Xeon)."]}